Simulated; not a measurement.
{"formula": "CaZn2F6", "space_group": "C2/m", "property": "band gap", "method": {"name": "HSE06, without phonons or spin–orbit coupling, but for the values that name the coupling", "program": "dft"}, "notes": ["HSE06's band edges were sought on its k-mesh, at points where the ground state's bands lie at or near their edges, and where its own levels pointed to a narrower gap. So a place that symmetry doesn't fix is usually taken from those bands, and is only rough.", "Coordinates of k are in the reciprocal axes of the conventional cell."], "caution": "The crystal's structure or ground state is in some doubt; see the notes after the results.", "structure": {"cell": {"a": 10.235, "b": 3.87, "c": 7.086, "beta": 119.73}, "sites": [["Ca", "2a", 0, 0, 0], ["Zn", "4i", 0.1737, 0, 0.6054], ["F", "4i", 0.0161, 0, 0.693], ["F", "4i", 0.2829, 0, 0.4074], ["F", "4i", 0.3526, 0, 0.8966]], "relaxed_in": "r²SCAN", "starting_structure": "a calculated one from the Alexandria database"}, "values": {"band_gap_eV": 6.89, "gap_type": "indirect", "valence_top_at": "near k = (0, 0.42, 0.5)", "conduction_bottom_at": "Γ", "least_direct_gap_eV": 7.39, "least_direct_gap_at": "near k = (0.1, 0, 0.01)", "band_gap_with_spin_orbit_eV": 6.88}, "ground_state": {"method": "r²SCAN", "program": "dft", "energy_above_hull_meV_per_atom": 37, "band_gap_eV": 5.14, "magnetic_order": "none"}, "notes_on_the_results": {"notes": ["The gap with spin–orbit coupling is HSE06's, less the 0.01 eV that the coupling takes from the gap in r²SCAN on this structure.", "The remaining notes are on the crystal's structure and ground state.", "Another structure of this formula, one from Alexandria in space group P-31m, lies 20 meV per atom below the crystal."], "on_the_method": {"known_error": "In our tests on 19 halides to which it gave over 6 eV, HSE06 was 2 eV narrower than the measured gap on average."}}, "run_times": {"this_property": ["HSE06 single point with band energies (9 atoms, 45 k-points, bands at 7 k-points): 11 s on 16 vCPUs (AMD EPYC).", "r²SCAN+SOC single point with band energies (9 atoms, 100 k-points, with a search for the band edges over many further k-points): 12 s on 16 vCPUs (AMD EPYC).", "Together these used 6.1 vCPU-minutes.", "Of these, the runs added for a study of the band edges with spin–orbit coupling (methods run: r²SCAN+SOC) used 3.2 vCPU-minutes.", "A calculation may also rest on runs that weren't added for it."]}}